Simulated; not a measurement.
{"formula": "CuCdNp2O8", "space_group": "Cmmm", "property": "refractive index and optical absorption", "method": {"name": "r²SCAN by independent particles, moved to HSE06's gap, without excitons, local fields, phonons or spin–orbit coupling", "program": "dft", "known_error": "We have no test on magnets, and in our tests on 54 other crystals with direct gaps over 1.2 eV, it missed the refractive index measured below the gap by 3% on average."}, "notes": ["Spin–orbit coupling, which is left out, splits a partly filled f shell, and may change the gap and this spectrum markedly.", "The onsets share the error of HSE06's gap. We have no test on such magnets, and in our tests on four magnetic dioxides of actinides HSE06 missed the measured gap by 0.3 eV on average.", "The remaining notes are on the crystal's structure and ground state.", "A partly filled 5f shell has several states in r²SCAN, and a calculation can end in one that is up to 0.1 eV per atom above the lowest, with another gap and another ranking of the magnetic orders.", "The ground state's moments on neptunium are the spins alone, without the orbital moments that spin–orbit coupling brings. The real moments on neptunium, and their order, may be quite different, or they may vanish.", "r²SCAN puts the filled 5f levels of neptunium too high and the empty ones too low, so the real gap may be much wider than r²SCAN's, as it was by 1.5 to 2 eV in our tests of three dioxides.", "r²SCAN can choose the wrong magnetic order, or give one to a crystal that really has none."], "caution": "Some of these results are doubtful; see the notes after them.", "values": {"refractive_index_at_long_wavelengths": 2.21, "electronic_permittivity": 4.9, "refractive_index_at_589_nm": 2.29, "refractive_index_at_589_nm_by_polarisation": {"along a": 2.4, "along b": 2.11, "along c": 2.35}, "birefringence_at_long_wavelengths": 0.264, "birefringence_at_589_nm": 0.285, "abbe_number": 20, "onset_of_direct_absorption_at_1_per_μm_eV": 3.58, "onset_above_band_gap_eV": 0.61, "onset_of_direct_absorption_at_10_per_μm_eV": 3.83, "direct_absorption_at_589_nm_per_μm": 0, "efficiency_of_an_ideal_solar_cell_0.5_μm_thick_by_direct_absorption_percent": 1.2}, "structure": {"cell": {"a": 6.665, "b": 6.665, "c": 7.024}, "sites": [["Cu", "2a", 0, 0, 0], ["Cd", "2d", 0, 0, 0.5], ["Np", "4l", 0, 0.5, 0.2458], ["O", "4i", 0, 0.2955, 0], ["O", "4j", 0, 0.3167, 0.5], ["O", "8o", 0.2152, 0, 0.2376]], "relaxed_in": "r²SCAN", "starting_structure": "a calculated one from the Alexandria database"}, "ground_state": {"method": "r²SCAN", "program": "dft", "energy_above_hull_meV_per_atom": 44, "magnetic_order": "antiferromagnetic", "kind_of_order_is_decided_in_this_method": false}, "notes_on_the_results": {"notes": ["Every transition is moved up by 2.38 eV, which makes the least direct gap 3.12 eV, as in HSE06. The band gap in HSE06 is 2.97 eV, and without phonons nothing is absorbed between the two.", "The transition across r²SCAN's least direct gap is forbidden or nearly so: its Kane energy 2|p|²/m is under 0.01 eV. No transition at that point up to 3.0 eV higher has a mean Kane energy of 1 eV.", "Direct absorption that is under 1 per μm, but can still matter in a thick piece, begins at the least direct gap of 3.12 eV.", "Some polarisation reaches 1 per μm at 3.37 eV, and at 3.78 eV all of them do, a spread of 0.41 eV. By axis, it is first reached at 3.37 eV along a, 3.78 eV along b and 3.76 eV along c. In between, the strongest absorption falls back to 0.41 per μm, at 3.46 eV.", "Up to 10 eV, the mean ε₂, smoothed by 0.1 eV, has peaks of 1.5 at 4.2 eV, 4.1 at 5.0 eV, 5.3 at 5.8 eV and 4.7 at 6.9 eV.", "Sunlight (AM1.5G) offers 2.0 mA/cm² above the band gap of 2.97 eV, of which a film 500 nm thick on a mirror, with no reflection at its front, absorbs 0.5 by direct transitions. With only the radiative loss of a perfect absorber with that gap, a film's efficiency would be 1.2%. That is as uncertain as the absorption near the edge.", "The shift exceeds the gap that it corrects, so the strength of the absorption near the edge is uncertain. Where that absorption is strong, the index is uncertain too, even at long wavelengths. In a magnet one shift for all transitions is crude, and those within an ion's own shell, which colour many such crystals, are missing. With Np, spin–orbit coupling could lower the edge by anything from almost nothing to about 1.2 eV, and no value from this spectrum is corrected for that. If p, d or f levels of Np form a band edge, spin–orbit coupling mixes them, which can brighten a weak or forbidden transition, though not one that parity forbids, and can shrink the spread between polarisations. r²SCAN misplaces the f levels of Np, so the transitions from or to them are unreliable.", "The remaining notes are on the crystal's structure and ground state.", "The magnetic order is undecided, since the lowest states are too close to rank with confidence."]}, "run_times": {"this_property": ["HSE06 single point with band energies, 2 runs (24 atoms, 36 k-points, bands at 5 k-points, spin-polarised): 8.2 to 15 min each on 16 vCPUs (Intel Xeon).", "PBEsol+U single point, 2 runs (24 atoms, 9 k-points, spin-polarised): 31 to 35 s each on 4 vCPUs (Intel Xeon).", "PBEsol+U search for the lowest filling of the orbitals (24 atoms, 9 k-points, spin-polarised, light settings): 90 s on 4 vCPUs (Intel Xeon).", "r²SCAN single point with independent-particle optics, 2 runs (24 atoms, 128 k-points, spin-polarised): 50 s (1 k-point for the optics, 79 empty bands) and 16 min (117 empty bands, k·p interpolation between the k-points) on 16 vCPUs (Intel Xeon).", "Together these used 11 vCPU-hours."]}}